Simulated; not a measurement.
{"series": "on several surfaces: aniline replaces a surface OH with NHPh, releasing H₂O", "what_changes": "the surface", "about": "These values are gathered from the members' own records, and the series may have further members that aren't given here. A pair of members is compared in the methods that have both. The methods disagree on it if two put it in opposite orders, each by more than any stated margin, and it's otherwise too close to tell if one is within that margin. Signs are counted likewise. A percentage is null where the mean size is within the margin. Agreement between methods doesn't show that they're right.", "quantities": [{"quantity": "the barrier from the lowest earlier minimum on the surface to the saddle, in eV"}, {"quantity": "the largest rise on the whole way from the reactants to the products, any desorption included, in eV"}, {"quantity": "the saddle's energy from the gas, in eV"}, {"quantity": "the adsorption energy, in eV", "methods_and_checks": [{"for": ["amorphous SiO₂ with 4.1 OH per nm²", "hydroxylated MgO(111), with 13.1 bridging OH per nm²", "hydroxylated anatase TiO₂(001), with 4.7 terminal OH per nm²", "hydroxylated bixbyite In₂O₃(111), with 3.4 bridging OH per nm²", "hydroxylated bixbyite Y₂O₃(111), with 3.1 bridging OH per nm²", "hydroxylated hexagonal La₂O₃(0001), with 10.0 OH per nm²", "hydroxylated monoclinic HfO₂(-111), with 2.3 terminal OH and 2.3 bridging OH per nm²", "hydroxylated monoclinic ZrO₂(-111), with 4.5 bridging OH per nm²", "hydroxylated wurtzite ZnO(0001), with 5.6 bridging OH per nm²", "hydroxylated α-Al₂O₃(0001), with 15.3 bridging OH per nm²", "hydroxylated β-Ga₂O₃(010), with 5.8 terminal OH and 5.8 bridging OH per nm²"], "about": "Plane-wave PAW DFT on slabs in the DFT code, with no zero-point terms. A learned potential proposed the structures, r²SCAN+rVV10 converged them, and any other method is a single point on those. This sort of step hasn't been checked against measurements. Where 17 of our saddles' energies from the gas were set against experiments, mostly for small molecules on silicon and metals, r²SCAN+rVV10 was off by 0.38 eV on average (70% of their mean size), and too low in 16. On the same structures the error was 0.30 eV (55%) in rev-vdW-DF2, 0.28 eV (51%) in RPBE. RPBE has no dispersion term, so can put a state that dispersion binds, as it does a large adsorbed molecule, far too high. The methods' agreement is therefore also counted without it."}, {"for": ["α-cristobalite SiO₂(101) with 4.9 single silanols per nm²"], "about": "Plane-wave PAW DFT on slabs in the DFT code, with no zero-point terms. A learned potential proposed the structures, r²SCAN+rVV10 converged them, and any other method is a single point on those. This sort of step hasn't been checked against measurements. Where 17 of our saddles' energies from the gas were set against experiments, mostly for small molecules on silicon and metals, r²SCAN+rVV10 was off by 0.38 eV on average (70% of their mean size), and too low in 16. On the same structures the error was 0.30 eV (55%) in rev-vdW-DF2, 0.28 eV (51%) in RPBE. RPBE has no dispersion term, so can put a state that dispersion binds, as it does a large adsorbed molecule, far too high. The methods' agreement is therefore also counted without it. A value “on a cluster” is a hybrid's on the slab, corrected to the named method on a cluster that is cut from it, and so isn't independent of that hybrid's."}], "members": [{"member": "amorphous SiO₂ with 4.1 OH per nm²", "note": "Its own record lists a doubt. It lies at whichever site of one amorphous patch its own search chose, so a difference from another member can be that of their sites.", "r²SCAN+rVV10": -1.13, "HSE06-D3(BJ)": -1.16, "rev-vdW-DF2": -1.03, "RPBE": 0.15, "ωB97M-V": -1.17}, {"member": "hydroxylated MgO(111), with 13.1 bridging OH per nm²", "note": "Its own record lists a doubt.", "r²SCAN+rVV10": -0.59, "HSE06-D3(BJ)": -0.72, "rev-vdW-DF2": -0.5, "RPBE": 0.27, "ωB97M-V": -0.59}, {"member": "hydroxylated anatase TiO₂(001), with 4.7 terminal OH per nm²", "note": "Its own record lists a doubt.", "r²SCAN+rVV10": -1.07, "HSE06-D3(BJ)": -1.19, "rev-vdW-DF2": -0.88, "RPBE": 0.19}, {"member": "hydroxylated bixbyite In₂O₃(111), with 3.4 bridging OH per nm²", "note": "Its own record lists a doubt. In its adsorbed state a bond of the surface's own has already changed. Its largest rise ends at a product far above its lowest.", "r²SCAN+rVV10": -1.66, "HSE06-D3(BJ)": -1.78, "rev-vdW-DF2": -1.3, "RPBE": 0.22}, {"member": "hydroxylated bixbyite Y₂O₃(111), with 3.1 bridging OH per nm²", "note": "Its own record lists a doubt. Its largest rise ends at a product far above its lowest.", "r²SCAN+rVV10": -1.44, "HSE06-D3(BJ)": -1.68, "rev-vdW-DF2": -1.21, "RPBE": 0.04, "ωB97M-V": -1.47}, {"member": "hydroxylated hexagonal La₂O₃(0001), with 10.0 OH per nm²", "note": "Its own record lists a doubt. In its adsorbed state a bond of the surface's own has already changed.", "r²SCAN+rVV10": -1.11, "HSE06-D3(BJ)": -1.3, "rev-vdW-DF2": -0.92, "RPBE": 0.27, "ωB97M-V": -1.11}, {"member": "hydroxylated monoclinic HfO₂(-111), with 2.3 terminal OH and 2.3 bridging OH per nm²", "note": "Its own record lists a doubt.", "r²SCAN+rVV10": -1.58, "HSE06-D3(BJ)": -1.67, "rev-vdW-DF2": -1.38, "RPBE": -0.39, "ωB97M-V": -1.68}, {"member": "hydroxylated monoclinic ZrO₂(-111), with 4.5 bridging OH per nm²", "note": "Its own record lists a doubt.", "r²SCAN+rVV10": -1.43, "HSE06-D3(BJ)": -1.57, "rev-vdW-DF2": -1.25, "RPBE": -0.14, "ωB97M-V": -1.53}, {"member": "hydroxylated wurtzite ZnO(0001), with 5.6 bridging OH per nm²", "note": "Its own record lists a doubt. In its adsorbed state a bond of the surface's own has already changed.", "r²SCAN+rVV10": -1.69, "HSE06-D3(BJ)": -1.7, "rev-vdW-DF2": -1.34, "RPBE": 0.19}, {"member": "hydroxylated α-Al₂O₃(0001), with 15.3 bridging OH per nm²", "note": "Its own record lists a doubt. Its largest rise ends at a product far above its lowest.", "r²SCAN+rVV10": -0.72, "HSE06-D3(BJ)": -0.79, "rev-vdW-DF2": -0.63, "RPBE": 0.18, "ωB97M-V": -0.73}, {"member": "hydroxylated β-Ga₂O₃(010), with 5.8 terminal OH and 5.8 bridging OH per nm²", "note": "Its own record lists a doubt.", "r²SCAN+rVV10": -1.35, "HSE06-D3(BJ)": -1.31, "rev-vdW-DF2": -1.17, "RPBE": -0.08, "ωB97M-V": -1.35}, {"member": "α-cristobalite SiO₂(101) with 4.9 single silanols per nm²", "r²SCAN+rVV10": -0.8, "CCSD(T) on a cluster": -0.82, "HSE06-D3(BJ)": -0.88, "rev-vdW-DF2": -0.75, "RPBE": -0.14, "ωB97M-V": -0.81}], "agreement": {"margin": 0.03, "all methods but RPBE and CCSD(T) on a cluster": {"on_each_member's_sign": {"agree": 12, "disagree": 0}, "on_each_pair's_order": {"agree": 57, "disagree": 5, "too_close_to_tell": 4}}, "all methods": {"on_each_member's_sign": {"agree": 4, "disagree": 8}, "on_each_pair's_order": {"agree": 32, "disagree": 24, "too_close_to_tell": 10}}, "HSE06-D3(BJ) against r²SCAN+rVV10": {"on_each_member's_sign": {"agree": 12, "disagree": 0}, "on_each_pair's_order": {"agree": 58, "disagree": 0, "too_close_to_tell": 8}, "mean_difference": -0.0983, "mean_absolute_difference_as_percent_of_the_mean_size": 8.6, "mean_absolute_difference_in_changes_between_members_as_percent_of_their_mean_size": 20.4}, "rev-vdW-DF2 against r²SCAN+rVV10": {"on_each_member's_sign": {"agree": 12, "disagree": 0}, "on_each_pair's_order": {"agree": 61, "disagree": 2, "too_close_to_tell": 3}, "mean_difference": 0.184, "mean_absolute_difference_as_percent_of_the_mean_size": 15.2, "mean_absolute_difference_in_changes_between_members_as_percent_of_their_mean_size": 25.0}, "ωB97M-V against r²SCAN+rVV10": {"on_each_member's_sign": {"agree": 9, "disagree": 0}, "on_each_pair's_order": {"agree": 34, "disagree": 0, "too_close_to_tell": 2}, "mean_difference": -0.0322, "mean_absolute_difference_as_percent_of_the_mean_size": 2.9, "mean_absolute_difference_in_changes_between_members_as_percent_of_their_mean_size": 10.5}, "RPBE against r²SCAN+rVV10": {"on_each_member's_sign": {"agree": 4, "disagree": 8}, "on_each_pair's_order": {"agree": 35, "disagree": 21, "too_close_to_tell": 10}, "mean_difference": 1.28, "mean_absolute_difference_as_percent_of_the_mean_size": 105.2, "mean_absolute_difference_in_changes_between_members_as_percent_of_their_mean_size": 95.4}}}, {"quantity": "the reaction energy, in eV"}]}